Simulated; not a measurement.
{"fragment": "TaCl5", "formula": "TaCl5", "covered_by": "H*, 24 in the cell, or 17.2 a nm²", "face": "Al₃Ta(110)", "about": "Part of a network of reactions for the thermal atomic layer deposition of Al3Ta on itself. The slab was cut from the crystal at rev-vdW-DF2's lattice (a = 3.846, c = 8.550 Å), and is 8.1 Å thick, with its lowest 57% of atoms held and Al outermost. In rev-vdW-DF2 it had the lowest surface energy of 23 endings of 9 low-index faces that aren't polar, each in its smallest cell, at chemical potentials midway between those of the film's equilibria with its two neighbouring solids. In rev-vdW-DF2's tests of this slab with Cl, CO and an adatom, a finer k-mesh than the energies' moved an energy of adsorption by up to 0.01 eV (0.7%), a wider cell (where the site was the same) by 0.01 eV (0.6%), and more held layers by 0.04 eV (2.3%), where the percentages are of those energies' mean size.", "method": "Plane-wave PAW DFT in our DFT code. rev-vdW-DF2 made the structures and vibrations, from starts that learned potentials proposed, and r²SCAN+rVV10, optB88-vdW and RPBE are single points on those structures. optB88-vdW is close kin to rev-vdW-DF2, so their agreement shows little. RPBE has no dispersion, so it binds large fragments too weakly, to the slab and to each other. A star marks what is adsorbed. Energies are electronic, with no zero-point energy unless they say so. PET-MAD ran with D3 dispersion. The slab is Al66Ta18, with its lowest 48 atoms held, in a cell of 1.40 nm² by 27.5 Å, with a dipole correction. Its k-mesh is 2×2 shifted for structures and 3×3 for energies, which are extrapolated from a Gaussian smearing of 0.2 eV. Each energy had a search for lower electronic states. rev-vdW-DF2's also tested for a magnet, and the other methods have spin only where it found one. In a bond or a structure the slab's atoms are marked (s) and the layer's (l), and z is from the slab's highest atom under the layer alone. Atoms count as bonded within 1.22 times the sum of their covalent radii plus 0.1 Å, and hollows of different stacking aren't told apart. Wavenumbers are with the slab held still, so by the reduced mass the stretch of a bond to one of its atoms is too low, by up to about half where that atom is much the lighter. The layer is held still too, so the stretch of a heavy atom's bond to one of its light atoms can be several times too low. The layer's copies are spectators, and whatever the equation names is added to them. Every structure has that same count, which stay whole on the slab but are arranged anew, and its energy is taken against the layer alone, as its own search arranged it, which needn't be the lowest way. What is added can squeeze the spectators into the rest of a small cell, which can cost more than on a wide face at this coverage. Only a metal atom that is added, bare or in a complex, may bond to spectators, and not if one of its ligands is their like. Any other bond to one counts as another species, and so as another step. Whether such a layer would form, or last at a process's temperature, isn't tested here.", "the_layer_alone_in_rev-vdW-DF2": {"copies_by_their_bonds": {"H to 2 Al": 11, "H to 1 Al and 1 Ta": 6, "H to 1 Al": 3, "H to 2 Al and 1 Ta": 2, "H to 1 Ta": 2}, "copies_under_a_slab_atom": 1, "it_rebuilds_the_face": "It moves atoms of the slab by up to about 1.6 Å."}, "known_errors": ["Against 9 binding energies of H, O and small molecules on Ru, Rh and Ir, derived from measurements, the mean absolute error was 0.33 eV (29% of the mean size) in rev-vdW-DF2, 0.49 (43%) in r²SCAN+rVV10, 0.33 (29%) in optB88-vdW and 0.29 (25%) in RPBE. In rev-vdW-DF2, all of them were too strong. RPBE's error is mostly that of NH₃ and two alkanes, which it binds too weakly or not at all. In rev-vdW-DF2, 7 differences between them of over 0.2 eV (0.61 on average) were 25% off, and 100% had the right sign. So rev-vdW-DF2 missed our pass mark (0.2 eV and 25%, with differences under 50% off and 85% right in sign). Trends between faces are barely tested. No measured case had a halogen, a precursor or a large ligand, or was on Mo or a compound.", "In all 26 whole reactions that were checked against tabulated enthalpies (of metal halides, carbonyls and RuO₄), all four methods put the way from the gaseous precursor to the film too far uphill, by a mean 1.6 to 1.9 eV a molecule (47% to 57% of the mean size). Their spread doesn't show this error, and how it's shared among the steps is unknown.", "That check is of clean faces. Among spectators only two values were checked, water's binding among O on Ru and CO's barrier to burning among O on Rh (with 0.44 of a layer, against the measured 0.5), and the mean absolute error was 0.18 eV (20% of the mean size) in rev-vdW-DF2, 0.33 (37%) in r²SCAN+rVV10, 0.18 (21%) in optB88-vdW and 0.27 (30%) in RPBE. These are too few for a pass.", "A lower arrangement may exist. A fragment that is no step's reactant has seldom had such a start.", "Of 161 random states and tops on covered faces, a search twice as long from another seed found one lower by over 0.1 eV for 29 (18%), by 1.12 eV at most, and only a higher one for 25. It found one for 1 of the 2 that had none.", "In 14 random cases with no spin in the narrower cells, VASP's r²SCAN+rVV10 gave the saddles' heights over their two ends within 0.008 eV of this program's on average (1.0% of their mean size), and 0.04 eV at worst."], "search": "The learned potential PET-MAD relaxed 112 starts, and then 96 changes to the lowest. The starts brought the free molecule down onto the layer or into a hole in it, or took its poses from the clean face, so a lower form may lie behind a barrier. Some were set aside, as it broke up (23 starts); two spectators came within bonding distance (14 starts); one of the slab's atoms left its site (2 starts). Another learned potential relaxed the lowest again. DFT relaxed 7 of the proposed structures.", "reaction": "TaCl5(g) → TaCl5*", "its_energy_eV": {"covered": {"rev-vdW-DF2": -1.58, "r²SCAN+rVV10": -1.81, "optB88-vdW": -1.71, "RPBE": -0.43, "range": "1.38 eV, 100% of their mean size (0.23 eV without RPBE)", "signs": "agree"}, "clean": {"rev-vdW-DF2": -2.3, "r²SCAN+rVV10": -2.57, "optB88-vdW": -2.33, "RPBE": -0.93}}, "rise_from_the_clean_face_eV": {"rev-vdW-DF2": 0.72, "r²SCAN+rVV10": 0.76, "optB88-vdW": 0.62, "RPBE": 0.5, "range": "0.26 eV, 40% of their mean size (0.14 eV without RPBE)", "signs": "agree"}, "in_rev-vdW-DF2": {"bonded": "Cl to 1 Al; Ta to a spectator's H", "bonded_on_the_clean_face": "Ta to 4 Al and 1 Ta; Cl to 1 Al (×4)", "bonds_to_the_slab_Å": {"Cl4–Al(s)": [2.34]}, "own_bonds_Å": {"Ta1–Cl2": 2.29, "Ta1–Cl3": 2.33, "Ta1–Cl4": 2.59, "Ta1–Cl5": 2.33, "Ta1–Cl6": 2.29}, "bader_charge_e": -0.4, "bader_charges_e": {"Ta1": 2.34, "Cl2": -0.48, "Cl3": -0.54, "Cl4": -0.7, "Cl5": -0.53, "Cl6": -0.49}, "work_function_eV": {"the_layer_alone": 4.42, "with_it": 4.67}, "to_the_nearest_spectators_Å": ["Ta1–H(l) 1.86", "Cl4–H(l) 2.67", "Cl4–H(l) 2.72"], "structure_Å": "Ta1 0.00 0.00 2.67; Cl2 0.99 0.45 4.68; Cl3 -0.79 2.13 2.13; Cl4 2.25 0.79 1.64; Cl5 0.79 -2.17 2.32; Cl6 -2.09 -0.74 3.23; Al(s) 2.49 0.41 -0.66; H(l) -0.12 -0.16 0.81; H(l) 3.87 -0.56 0.00; H(l) 0.87 1.08 -0.69"}, "notes": ["TaCl5* is bound differently on the clean face (Ta to 4 Al and 1 Ta; Cl to 1 Al (×4)), so the two faces' values are of unlike states."], "doubts": ["Some of these results are doubtful; see the notes after them."], "notes_on_the_results": {"doubts": ["TaCl5*, with the layer, moves an atom of the slab by about 1.79 Å, so it doesn't simply lie on the face as that was cut.", "On PET-MAD 30 of 112 starts of TaCl5* broke up, so it may split where it reaches the slab, as most of those starts put it in a ready hole in the layer. Its state is only the lowest that stayed whole."]}, "run_times": ["a search for a fragment's layers with the learned potential PET-MAD (117 atoms): 1,854 s on 16 vCPUs (AMD EPYC).", "anneals by molecular dynamics, and relaxations with a learned potential, and not DFT (108 atoms): 93 s on one shared H100.", "relaxations with a learned potential, and not DFT, 2 runs (108 to 114 atoms): 1 to 2 s each on one shared H100.", "rev-vdW-DF2 relaxation of a slab in our DFT code, 12 runs (108 to 114 atoms): 49 to 428 s each on 16 vCPUs (AMD EPYC, Intel Xeon).", "rev-vdW-DF2 single point on a slab in our DFT code, with a search for lower electronic states, 4 runs (108 to 114 atoms): 101 to 813 s each on 16 vCPUs (AMD EPYC, Intel Xeon).", "a search for a fragment's poses with the learned potential PET-MAD (90 atoms): 1,023 s on 16 vCPUs (Intel Xeon).", "a search for a fragment's poses among spectators with the learned potential PET-MAD (114 atoms): 1,188 s on 16 vCPUs (AMD EPYC).", "r²SCAN+rVV10 single point on a slab in our DFT code, with a search for lower electronic states, 2 runs (108 to 114 atoms): 330 to 506 s each on 16 vCPUs (Intel Xeon).", "optB88-vdW single point on a slab in our DFT code, with a search for lower electronic states, 2 runs (108 to 114 atoms): 209 to 294 s each on 16 vCPUs (Intel Xeon).", "RPBE single point on a slab in our DFT code, with a search for lower electronic states, 2 runs (108 to 114 atoms): 35 to 62 s each on 16 vCPUs (AMD EPYC, Intel Xeon).", "rev-vdW-DF2 force constants of an adsorbate by finite differences in our DFT code (114 atoms): 1,309 s on 16 vCPUs (Intel Xeon)."]}